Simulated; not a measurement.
{"material": "Rh(111) on B-ended TiB₂(0001) (aluminium diboride structure)", "family": "metal films on ceramics with which they would react", "design": {"metal": "Rh(111)", "substrate": "TiB2(0001):B"}, "interface": "Rh(111) on B-ended TiB₂(0001) (aluminium diboride structure)", "metal_structure": "fcc", "model": "A clean film on a clean face, at 0 K. It is strained to a common cell with at least six of its atoms to a layer, and never to a smaller one or a multiple of that, even where the two lattices match, so it usually meets the face at many different sites. The work of adhesion is the work to part them, or twice the metal's surface energy if that is less. The contact angle follows from it by the Young–Dupré equation.", "method": "r²SCAN+rVV10 with PAW at 450 eV, in the DFT code. The learned potential PET-MAD searched for the face's reconstruction and the film's placing, and DFT relaxed the lowest that it found, with the ceramic's lower half held and the film's outer layers rigid. There is no dipole correction. Each material's crystal and surface energy, and an insulator's band edges, were calculated once beforehand, and aren't among this design's timed runs.", "check_against_measurements": {"summary": "This method failed its check. On 45 pairs that would react, changes in the work of adhesion were 1.3 J/m² from those of liquid drops, mostly read at second hand, where 0.45 was allowed and predicting none gives 0.94. Under half of the large changes had the right sign. The drops' works were divided by 0.78, for temperature. A real drop lies on the products of its reaction, while this film lies on the unreacted crystal. The angle was not scored, and the height and any barrier are unchecked.", "properties": {}}, "work_of_adhesion_J_per_m2": 5.25, "work_to_part_J_per_m2": 5.25, "work_to_part_before_sides_relax_J_per_m2": 5.52, "work_to_part_by_PET_MAD_J_per_m2": 4.31, "given_back_as_sides_relax_J_per_m2": {"film": 0.19, "ceramic": 0.09}, "contact_angle_degrees": 15, "metal_surface_energy_J_per_m2": 2.67, "ceramic_surface_energy_mean_of_both_faces_J_per_m2": 4.68, "first_layer_above_highest_ceramic_atom_angstrom": 1.91, "first_layer_to_nearest_ceramic_atom": {"Rh–Ti": {"least_angstrom": 3.1, "mean_angstrom": 3.68, "film_atoms": 9, "film_atoms_near_the_least": 1, "near_means_within_angstrom": 0.35}, "Rh–B": {"least_angstrom": 2.09, "mean_angstrom": 2.19, "film_atoms": 9, "film_atoms_near_the_least": 9, "near_means_within_angstrom": 0.35}}, "in_the_top_angstrom_of_a_cell_of_the_bare_face": "2 B", "area_angstrom2": 55.4, "film_principal_strains": [-0.0049, -0.0049], "angle_as_laid_between_film_shortest_in_plane_bond_and_face_shortest_repeat_degrees": 19.1, "k_mesh": [4, 4, 1], "structure_relaxed_by_PET_MAD": {"cell_angstrom": [[-7.556, 2.618, 0.0], [1.511, -7.853, 0.0], [0.0, 0.0, 27.513]], "elements": ["Ti", "Ti", "Ti", "Ti", "Ti", "Ti", "Ti", "B", "B", "B", "B", "B", "B", "B", "B", "B", "B", "B", "B", "B", "B", "Ti", "Ti", "Ti", "Ti", "Ti", "Ti", "Ti", "B", "B", "B", "B", "B", "B", "B", "B", "B", "B", "B", "B", "B", "B", "Ti", "Ti", "Ti", "Ti", "Ti", "Ti", "Ti", "B", "B", "B", "B", "B", "B", "B", "B", "B", "B", "B", "B", "B", "B", "Rh", "Rh", "Rh", "Rh", "Rh", "Rh", "Rh", "Rh", "Rh", "Rh", "Rh", "Rh", "Rh", "Rh", "Rh", "Rh", "Rh", "Rh", "Rh", "Rh", "Rh", "Rh", "Rh", "Rh", "Rh", "Rh", "Rh", "Rh", "Rh", "Rh", "Rh", "Rh", "Rh", "Rh", "Rh", "Rh"], "positions_angstrom": [[-3.022, -5.235, 5.5], [-4.534, -2.617, 5.5], [-6.045, 0.0, 5.5], [0.0, -5.235, 5.5], [-1.511, -2.617, 5.5], [-3.022, 0.0, 5.5], [-6.045, -5.235, 5.5], [-3.022, -3.49, 7.03], [-4.534, -0.872, 7.03], [-6.045, 1.745, 7.03], [0.0, -3.49, 7.03], [-1.511, -0.872, 7.03], [-1.511, -6.108, 7.03], [-6.045, -3.49, 7.03], [-1.511, -4.363, 7.03], [-3.022, -1.745, 7.03], [-4.534, 0.873, 7.03], [-6.045, -1.745, 7.03], [0.0, -1.745, 7.03], [0.0, -6.98, 7.03], [-4.534, -4.363, 7.03], [-3.022, -5.235, 8.648], [-4.534, -2.618, 8.648], [-6.045, -0.0, 8.648], [-0.0, -5.235, 8.648], [-1.511, -2.618, 8.648], [-3.022, -0.0, 8.648], [0.0, 0.0, 8.648], [-3.022, -3.491, 10.261], [-4.533, -0.873, 10.248], [-6.046, 1.747, 10.259], [0.0, -3.49, 10.26], [-1.508, -0.872, 10.259], [-1.509, -6.108, 10.26], [-6.045, -3.493, 10.26], [-1.51, -4.363, 10.248], [-3.022, -1.744, 10.26], [-4.534, 0.872, 10.261], [-6.043, -1.745, 10.26], [0.002, -1.742, 10.258], [0.003, -6.982, 10.258], [-4.536, -4.363, 10.258], [-3.024, -5.24, 11.877], [-4.529, -2.622, 11.879], [-6.048, 0.001, 11.875], [0.008, -5.234, 11.878], [-1.512, -2.613, 11.874], [-3.018, 0.005, 11.877], [0.002, 0.0, 11.91], [-2.991, -3.493, 13.481], [-4.532, -0.873, 13.324], [-6.036, 1.718, 13.46], [-0.012, -3.513, 13.47], [-1.538, -0.873, 13.461], [-1.524, -6.083, 13.466], [-6.028, -3.471, 13.465], [-1.508, -4.363, 13.325], [-3.049, -1.744, 13.476], [-4.521, 0.846, 13.489], [-6.026, -1.722, 13.485], [-0.015, -1.768, 13.453], [-0.012, -6.957, 13.458], [-4.507, -4.37, 13.456], [-5.054, -10.458, 15.435], [-6.066, -5.241, 14.946], [-10.074, -8.735, 15.435], [-5.595, -7.876, 15.44], [-11.101, -3.508, 15.441], [-7.586, -9.598, 15.422], [-10.608, -6.108, 15.423], [-8.596, -4.334, 15.43], [-8.106, -6.978, 15.439], [-6.575, -10.761, 17.659], [-7.572, -5.523, 17.634], [-4.066, -11.644, 17.634], [-7.085, -8.138, 17.662], [-5.075, -6.386, 17.635], [-9.101, -9.891, 17.662], [-4.56, -9.011, 17.666], [-10.103, -4.66, 17.665], [-9.608, -7.266, 17.667], [-9.603, -3.198, 19.826], [-9.099, -5.816, 19.826], [-7.084, -4.071, 19.826], [-8.595, -8.434, 19.826], [-6.58, -6.688, 19.826], [-4.565, -4.944, 19.826], [-6.076, -9.306, 19.826], [-4.061, -7.561, 19.826], [-3.558, -10.179, 19.826], [-5.069, -10.47, 22.013], [-6.076, -5.234, 22.013], [-10.106, -8.724, 22.013], [-5.573, -7.852, 22.013], [-11.114, -3.489, 22.013], [-7.588, -9.597, 22.013], [-10.61, -6.107, 22.013], [-8.595, -4.362, 22.013], [-8.092, -6.979, 22.013]]}, "structure_relaxed_by_DFT": {"cell_angstrom": [[-7.556, 2.618, 0.0], [1.511, -7.853, 0.0], [0.0, 0.0, 27.513]], "elements": ["Ti", "Ti", "Ti", "Ti", "Ti", "Ti", "Ti", "B", "B", "B", "B", "B", "B", "B", "B", "B", "B", "B", "B", "B", "B", "Ti", "Ti", "Ti", "Ti", "Ti", "Ti", "Ti", "B", "B", "B", "B", "B", "B", "B", "B", "B", "B", "B", "B", "B", "B", "Ti", "Ti", "Ti", "Ti", "Ti", "Ti", "Ti", "B", "B", "B", "B", "B", "B", "B", "B", "B", "B", "B", "B", "B", "B", "Rh", "Rh", "Rh", "Rh", "Rh", "Rh", "Rh", "Rh", "Rh", "Rh", "Rh", "Rh", "Rh", "Rh", "Rh", "Rh", "Rh", "Rh", "Rh", "Rh", "Rh", "Rh", "Rh", "Rh", "Rh", "Rh", "Rh", "Rh", "Rh", "Rh", "Rh", "Rh", "Rh", "Rh", "Rh", "Rh"], "positions_angstrom": [[-3.022, -5.235, 5.5], [-4.534, -2.617, 5.5], [-6.045, 0.0, 5.5], [0.0, -5.235, 5.5], [-1.511, -2.617, 5.5], [-3.022, 0.0, 5.5], [-6.045, -5.235, 5.5], [-3.022, -3.49, 7.03], [-4.534, -0.872, 7.03], [-6.045, 1.745, 7.03], [0.0, -3.49, 7.03], [-1.511, -0.872, 7.03], [-1.511, -6.108, 7.03], [-6.045, -3.49, 7.03], [-1.511, -4.363, 7.03], [-3.022, -1.745, 7.03], [-4.534, 0.873, 7.03], [-6.045, -1.745, 7.03], [0.0, -1.745, 7.03], [0.0, -6.98, 7.03], [-4.534, -4.363, 7.03], [-3.022, -5.235, 8.648], [-4.534, -2.618, 8.648], [-6.045, 0.0, 8.648], [0.0, -5.235, 8.648], [-1.511, -2.618, 8.648], [-3.022, 0.0, 8.648], [0.0, 0.0, 8.648], [-3.024, -3.492, 10.256], [-4.535, -0.873, 10.252], [-6.048, 1.747, 10.254], [-0.003, -3.49, 10.256], [-1.51, -0.872, 10.253], [-1.512, -6.107, 10.256], [-6.047, -3.492, 10.254], [-1.512, -4.363, 10.252], [-3.024, -1.744, 10.255], [-4.536, 0.871, 10.255], [-6.045, -1.746, 10.255], [0.0, -1.744, 10.254], [0.0, -6.982, 10.254], [-4.537, -4.363, 10.254], [-3.037, -5.235, 11.869], [-4.542, -2.626, 11.87], [-6.052, 0.008, 11.869], [0.003, -5.246, 11.87], [-1.507, -2.609, 11.867], [-3.015, -0.002, 11.87], [-0.002, 0.0, 11.882], [-3.003, -3.488, 13.459], [-4.536, -0.873, 13.334], [-6.044, 1.725, 13.433], [-0.011, -3.511, 13.455], [-1.534, -0.87, 13.433], [-1.528, -6.09, 13.452], [-6.034, -3.477, 13.436], [-1.514, -4.363, 13.327], [-3.043, -1.743, 13.441], [-4.531, 0.854, 13.45], [-6.034, -1.731, 13.449], [-0.018, -1.761, 13.437], [-0.01, -6.96, 13.442], [-4.517, -4.37, 13.439], [-5.047, -10.451, 15.401], [-6.069, -5.24, 14.979], [-10.07, -8.733, 15.414], [-5.586, -7.876, 15.419], [-11.097, -3.514, 15.408], [-7.582, -9.596, 15.42], [-10.604, -6.11, 15.442], [-8.601, -4.334, 15.414], [-8.112, -6.977, 15.406], [-6.578, -10.77, 17.628], [-7.566, -5.534, 17.594], [-4.069, -11.646, 17.593], [-7.072, -8.144, 17.633], [-5.066, -6.383, 17.593], [-9.098, -9.885, 17.632], [-4.559, -9.022, 17.631], [-10.103, -4.656, 17.632], [-9.595, -7.271, 17.632], [-9.598, -3.2, 19.779], [-9.094, -5.818, 19.779], [-7.079, -4.073, 19.779], [-8.59, -8.436, 19.779], [-6.575, -6.691, 19.779], [-4.56, -4.946, 19.779], [-6.072, -9.308, 19.779], [-4.056, -7.563, 19.779], [-3.553, -10.181, 19.779], [-5.064, -10.472, 21.966], [-6.071, -5.236, 21.966], [-10.102, -8.727, 21.966], [-5.568, -7.854, 21.966], [-11.109, -3.491, 21.966], [-7.583, -9.599, 21.966], [-10.605, -6.109, 21.966], [-8.59, -4.364, 21.966], [-8.086, -6.982, 21.966]]}, "notes_on_the_results": {"warnings": ["By PET-MAD's energies of known phases, these two would react, by 0.18 eV an atom. This is their contact before any new phase has grown."]}, "run_times": ["search of a film's placings with PET-MAD (99 atoms): 45 s on 16 vCPUs (AMD EPYC).", "r²SCAN+rVV10 relaxation of a slab, 5 runs (36 to 99 atoms): 28 to 356 s each on 16 vCPUs (AMD EPYC, Intel Xeon)."]}